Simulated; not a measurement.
{"formula": "NaLi3Si6", "space_group": "Pnma", "property": "band gap", "method": {"name": "HSE06, without phonons or spin–orbit coupling, but for the values that name the coupling", "program": "dft"}, "notes": ["HSE06's band edges were sought on its k-mesh, at points where the ground state's bands lie at or near their edges, and where its own levels pointed to a narrower gap. So a place that symmetry doesn't fix is usually taken from those bands, and is only rough.", "Coordinates of k are in the reciprocal axes of the conventional cell."], "structure": {"cell": {"a": 17.921, "b": 3.793, "c": 10.296}, "sites": [["Na", "4c", 0.0762, 0.25, 0.2494], ["Li", "4c", 0.028, 0.25, 0.5915], ["Li", "4c", 0.1873, 0.25, 0.9365], ["Li", "4c", 0.4323, 0.25, 0.5145], ["Si", "4c", 0.0547, 0.25, 0.8334], ["Si", "4c", 0.1959, 0.25, 0.4758], ["Si", "4c", 0.2488, 0.25, 0.2576], ["Si", "4c", 0.2944, 0.25, 0.64], ["Si", "4c", 0.3822, 0.25, 0.0039], ["Si", "4c", 0.3829, 0.25, 0.2416]], "relaxed_in": "r²SCAN", "starting_structure": "a calculated one from the Materials Project"}, "values": {"band_gap_eV": 0.47, "gap_type": "indirect", "valence_top_at": "Γ", "conduction_bottom_at": "near k = (0, 0.37, 0)", "least_direct_gap_eV": 0.64, "least_direct_gap_at": "Γ", "band_gap_with_spin_orbit_eV": 0.47}, "ground_state": {"method": "r²SCAN", "program": "dft", "energy_above_hull_meV_per_atom": 0, "band_gap_eV": 0.27, "magnetic_order": "none"}, "notes_on_the_results": {"notes": ["Spin–orbit coupling doesn't change the gap in r²SCAN on this structure, and so is taken not to change HSE06's."], "on_the_method": {"known_error": "In our tests on 27 semiconductors to which it gave under 1 eV, HSE06 missed the measured gap by 0.2 eV on average."}}, "run_times": {"this_property": ["HSE06 single point with band energies, 2 runs (40 atoms, 18 k-points): 39 s (bands at 7 k-points) and 44 s (bands at 5 k-points) on 32 vCPUs (AMD EPYC).", "r²SCAN+SOC single point with band energies (40 atoms, 20 k-points, with a search for the band edges over many further k-points): 37 s on 16 vCPUs (AMD EPYC).", "Together these used 54 vCPU-minutes.", "Of these, the runs added for a study of the band edges with spin–orbit coupling (methods run: r²SCAN+SOC) used 9.9 vCPU-minutes.", "A calculation may also rest on runs that weren't added for it."]}}